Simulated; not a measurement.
{"formula": "Sc2TiInC", "space_group": "P4/mmm", "property": "magnetic ground state among collinear orders", "method": {"name": "r²SCAN", "program": "dft", "known_error": "On metals with no moment on V to Ni or in an f shell in our tests, it told rightly whether a magnet has a net moment or is an antiferromagnet in 4 of 7, gave moments to 7 of 18 that have no magnetic order, and made weak magnets' moments several times too large. Its competing phases and elements may have used any of our builds. Put on one zero, their energies agreed within 0.13 meV per atom in nine of ten, but about one magnetic run in fifty ended in another state."}, "notes": ["The moments are spins alone, and a site's is that within a sphere whose radius is about 0.4 of its atom's shortest bond."], "caution": "Some of these results are doubtful; see the notes after them.", "structure": {"cell": {"a": 4.513, "c": 4.283}, "sites": [["Sc", "2e", 0, 0.5, 0.5], ["Ti", "1a", 0, 0, 0], ["In", "1c", 0.5, 0.5, 0], ["C", "1b", 0, 0, 0.5]], "relaxed_in": "r²SCAN", "starting_structure": "a calculated one from the Alexandria database"}, "values": {"magnetic_order": "antiferromagnetic", "kind_of_order_is_decided_in_this_method": false, "net_moment_μB_per_formula_unit": 0.0, "site_moments_μB": {"Ti": [0.18, -0.18]}, "list_of_orders": [{"order": "the ground state's order (spins opposed in all of the Ti–Ti pairs at 4.28 Å and half at 4.51 Å)", "energy_meV_per_magnetic_atom": -4.6}, {"order": "spins opposed in none of the Ti–Ti pairs at 4.28 Å and half at 4.51 Å", "energy_meV_per_magnetic_atom": -3.0}, {"order": "no moments", "energy_meV_per_magnetic_atom": 0}]}, "ground_state": {"method": "r²SCAN", "program": "dft", "energy_above_hull_meV_per_atom": 32}, "notes_on_the_results": {"notes": ["By their coarse meshes of k-points, the list's energies can be several meV off.", "The magnetic order is undecided, since the lowest states are too close to rank with confidence. The values are for one of them. Spins are opposed in all of the Ti–Ti pairs at 4.28 Å and in half at 4.51 Å. The spins form alternating (101) layers, 3.1 Å apart. Only some starts reach its moments, and DFT often gives such a metal moments that the real one lacks, so this one's may not be real.", "This is the lowest state found from eight collinear starts. The list's distances and energies, per Ti, are from rougher runs with fewer k-points, on the structure relaxed from parallel spins. With the full k-points, and relaxed only where that promised a gain, this state lies 3.6 meV per Ti below the state without moments. Relaxing this order promised next to no gain, so its structure is the one to which the parallel start relaxed."]}}